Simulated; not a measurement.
{"formula": "Mg2VNi3Sb3", "space_group": "Cc", "property": "spontaneous polarisation and its reversal", "method": {"name": "r²SCAN, with a search for a non-polar structure from which the Berry phase could be followed, at 0 K", "program": "The DFT code, with our own scripts for that search", "known_error": "The error of these figures isn't known, since our tests against measurement counted no such run."}, "notes": ["Of six far references that were found, DFT was given only the two that a learned potential, PET-OMat, chose after relaxing each itself. No value here is the potential's.", "References were sought only in the crystal's primitive cell. An antipolar order that needs a larger cell wasn't tried, and could lie far lower, even below the crystal.", "The search can miss a real ferroelectric, as in our tests it did NaNO₂, which reverses by turning its groups.", "The values leave out spin–orbit coupling."], "caution": "Some of these results are doubtful; see the notes after them.", "values": {"spontaneous_polarisation_μC_per_cm2": null, "switching_barrier_upper_bound_meV_per_atom": null, "polar_well_depth_upper_bound_meV_per_atom": null, "ideal_switching_field_upper_bound_MV_per_cm": null}, "structure": {"cell": {"a": 7.28, "b": 12.596, "c": 7.276, "beta": 109.42}, "sites": [["Mg", "4a", 0, 0.0834, 0], ["Mg", "4a", 0.0065, 0.2497, 0.5001], ["V", "4a", 0.0076, 0.4165, 0.0053], ["Ni", "4a", 0.3564, 0.4161, 0.1193], ["Ni", "4a", 0.3884, 0.2377, 0.6196], ["Ni", "4a", 0.3913, 0.0743, 0.1388], ["Sb", "4a", 0.2506, 0.0823, 0.7566], ["Sb", "4a", 0.2551, 0.4137, 0.7485], ["Sb", "4a", 0.2571, 0.2462, 0.2502]], "relaxed_in": "r²SCAN", "starting_structure": "a calculated one from the Open Quantum Materials Database"}, "ground_state": {"method": "r²SCAN", "program": "dft", "energy_above_hull_meV_per_atom": 0, "magnetic_order": "none"}, "notes_on_the_results": {"notes": ["This run failed a check, so its figures are only in these notes, as calculated, and aren't given as values. The non-polar structure that was found is so distant that, without a firm path to it, it says little of the polar well.", "No polarisation or barrier is given. The reference is a non-polar structure halfway to the reversed crystal, but it has no gap, or one under 0.15 eV, in r²SCAN (whose gaps are usually too narrow). Each atom is taken straight to a nearby place of its kind in the reversed copy, so routes on which a group turns far, and most on which layers slide, aren't tried.", "Relaxed with its symmetry held, the reference has space group C2/c, and came out 422 meV per atom above the crystal.", "With its own axes and origin, it has a = 7.927 Å, b = 10.932 Å, c = 8.571 Å and beta = 114.89°, with Mg at 4e (0, 0.2629, 0.25), Mg at 4e (0, 0.5829, 0.25), V at 4e (0, 0.8898, 0.25), Ni at 4a (0, 0, 0), Ni at 8f (0.1212, 0.2182, 0.5833), Sb at 4c (0.25, 0.25, 0) and Sb at 8f (0.2262, 0.434, 0.544).", "The reference lies so high that it says little of how firmly the crystal is polar, and no depth is given for the polar well.", "The search found only far references, which take a large shear, or a shift of over 1.2 Å for some atom or 0.56 Å as a root mean square. A real crystal may well not switch by so long a route.", "The remaining notes are on the crystal's structure and ground state.", "Without spin–orbit coupling, a narrow gap in r²SCAN of a compound of Sb, Te, Hg or Tl can be too wide as well as too narrow."]}, "run_times": {"this_property": ["The learned potential PET-OMat, screening of polarisation-switching paths (18 atoms, 6 paths): 46 s on 4 vCPUs (Intel Xeon).", "r²SCAN relaxation, 4 runs (18 atoms): from 15 s (144 k-points, 4 steps) to 51 s (150 k-points, 4 steps) on 16 vCPUs, summing to 2.5 min.", "r²SCAN single point, 2 runs (18 atoms): 21 s (288 k-points) and 30 s (7×7×7 k-mesh) on 16 vCPUs (AMD EPYC).", "Together these used 57 vCPU-minutes."]}}